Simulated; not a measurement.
{"formula": "Cs2LaInBr6", "space_group": "P2_1/c", "property": "spin–orbit splittings at the band edges", "method": {"name": "r²SCAN with spin–orbit coupling", "program": "dft", "known_error": "In our tests on 11 semiconductors with no atom heavier than tellurium, r²SCAN's split-off energies were typically 5% under the measured ones (in Carrier and Wei, arXiv:cond-mat/0403409), while its gaps are usually too narrow, and its spin splittings have had only one test against measurement (Sakano et al., arXiv:1205.3005)."}, "notes": ["The bands, and so the gap, were made self-consistent with spin–orbit coupling, with no atom moved.", "The crystal has an inversion, which with time reversal keeps every level twofold, so no band's spins are split.", "Coordinates of k are in the reciprocal axes of the conventional cell.", "The remaining notes are on the crystal's structure and ground state.", "The gap of a halide in r²SCAN+rVV10 is typically 25 to 35% too narrow, by our tests."], "structure": {"cell": {"a": 7.75, "b": 8.824, "c": 13.986, "beta": 121.93}, "sites": [["Cs", "4e", 0.2878, 0.0871, 0.746], ["La", "2a", 0, 0, 0], ["In", "2d", 0.5, 0, 0.5], ["Br", "4e", 0.1516, 0.0196, 0.2409], ["Br", "4e", 0.2092, 0.7072, 0.0434], ["Br", "4e", 0.3584, 0.1714, 0.0407]], "relaxed_in": "r²SCAN+rVV10", "starting_structure": "a calculated one from the Alexandria database"}, "values": {"r²SCAN_gap_without_the_coupling_eV": 3.15, "r²SCAN_gap_with_the_coupling_eV": 3.05, "valence_top_at": "zone-boundary point k = (0, 0.5, 0.5)", "conduction_bottom_at": "Γ", "valence_spin_splitting_meV": 0, "valence_spin_splitting_coefficient_α_eV_Å": 0, "conduction_spin_splitting_meV": 0, "conduction_spin_splitting_coefficient_α_eV_Å": 0}, "ground_state": {"method": "r²SCAN+rVV10", "program": "dft", "energy_above_hull_meV_per_atom": 47, "magnetic_order": "none"}, "notes_on_the_results": {"notes": ["Without the coupling, neither edge is a threefold level that lies clear of the other bands, so no split-off energy is given."]}, "run_times": {"this_property": ["r²SCAN single point (20 atoms, 12 k-points): 8 s on 4 vCPUs (AMD EPYC).", "r²SCAN single point (20 atoms, 60 k-points): 15 s on 16 vCPUs (Intel Xeon).", "r²SCAN single point with band energies, 2 runs (20 atoms, 12 k-points): 15 s (bands at 43 k-points) and 36 s (bands at 56 k-points) on 16 vCPUs.", "r²SCAN+SOC single point with band energies (20 atoms, 12 k-points, with a search for the band edges over many further k-points): 17 s on 16 vCPUs (AMD EPYC).", "Together these used 23 vCPU-minutes."]}}